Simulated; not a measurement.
{"formula": "Ca2Ni4Ge3P", "space_group": "P-4m2", "property": "optical response and colour of a metal", "method": {"name": "r²SCAN", "program": "dft", "known_error": "In our tests on 21 metals, its reflectance near 633 nm missed the measured one by 4 percentage points in the median, but by 19 to 28 in copper, TiN and AuAl₂, and in an earlier test by 38 in VN."}, "notes": ["The spectrum is that of independent particles, without local fields or spin–orbit coupling. The free electrons' damping isn't calculated, but taken as 0.1 eV. The transitions between bands are smeared by 0.1 eV, and their lifetimes, which would smooth peaks and dips, are left out.", "A reflectance is a flat surface's at normal incidence, and the colour is that of its mirror reflection in daylight. They and ε are means over polarisations. The film is free-standing and has that mean ε, and the sunlight is AM1.5G. The sphere is far smaller than the wavelength, and a value for a range is a mean over photon energy.", "The lowest plasmon is taken as the first energy at which ε₁ rises through zero with an ε₂ under 2, or under 5 if that zero is sharp. The strongest peak of energy loss can lie far higher. Over 8 eV ε₁ often grazes zero, so the plasmon can be many eV wide, and another zero could have counted. Its energy hasn't been tested against measurement."], "values": {"unscreened_plasma_energy_of_free_electrons_eV": 4.57, "least_unscreened_plasma_energy_over_polarisations_eV": 2.35, "polarisation_of_plasmon_and_onset": "across c", "lowest_plasmon_eV": 16.24, "interband_onset_eV": null, "reflectance_percent": {"450 nm": 39, "550 nm": 50, "633 nm": 58, "650 nm": 60}, "permittivity_at_633_nm": {"ε1": -5.9, "ε2": 10}, "interband_ε2": {"0.5 eV": 69, "0.75 eV": 44, "1 eV": 37, "1.25 eV": 26, "1.5 eV": 15, "2 eV": 9.7, "3 eV": 7.2, "5 eV": 8.6}, "plasmonic_quality_−ε1/ε2_at_633_nm": 0.59, "colour_CIELAB": {"L*": 77, "a*": 0, "b*": 12, "C*": 12}, "sunlight_absorbed_by_an_opaque_piece_percent": 38, "daylight_through_a_10_nm_film_percent": 41, "width_of_hyperbolic_range_eV": 0.0, "absorption_of_a_small_sphere_in_water_um2_per_um3": {"400 to 700 nm": 28, "700 to 1350 nm": 5.4}, "mean_interband_ε2_from_800_to_2500_nm": 37}, "structure": {"cell": {"a": 4.07, "c": 9.518}, "sites": [["Ca", "2g", 0, 0.5, 0.2544], ["Ni", "1a", 0, 0, 0], ["Ni", "1b", 0.5, 0.5, 0], ["Ni", "2g", 0, 0.5, 0.6174], ["Ge", "1c", 0.5, 0.5, 0.5], ["Ge", "2g", 0, 0.5, 0.8723], ["P", "1d", 0, 0, 0.5]], "relaxed_in": "r²SCAN", "starting_structure": "a calculated one from the Alexandria database"}, "ground_state": {"method": "r²SCAN", "program": "dft", "energy_above_hull_meV_per_atom": 67, "magnetic_order": "none"}, "notes_on_the_results": {"notes": ["The free electrons' plasma energy is 4.57 eV (5.3 across c and 2.3 along c). The plasmon is given for light polarised across c, where the crystal conducts best. That polarisation's ε₁ first rises through zero at 2.83 eV, but with an ε₂ of 7.6 that is too damped to count as a plasmon. The lowest zero that is sharp, or has little loss, is the plasmon at 16.24 eV.", "Up to 8 eV, the mean ε₂ of the transitions between bands has a local peak of 9.5 at 4.8 eV. For light polarised across c, the ε₂ of the transitions between bands is already over 1 at 0.3 eV, the lowest energy that is looked at, so no onset is given. A clear window, in which it stays under 1 just above the plasmon, is looked for only where the plasmon lies under 5 eV.", "At 633 nm, depending on the polarisation, it reflects 56% across c and 61% along c, a contrast of 5 points.", "The absorption of a small sphere of it in water has no strong, clear peak between 0.5 and 5 eV. The sphere's plasmon needs ε₁ near −3.5 and a small ε₂.", "From 6.07 eV to 6.82 eV, ε₁ is negative for one polarisation and positive for another, and that is the widest of several such stretches. But to count as hyperbolic it has to be larger in size than ε₂ in both, and no such range is 0.05 eV wide. Within that stretch it comes nearest at 6.23 eV, where ε is −0.82 + 5.9i across c and 0.66 + 4.8i along c."]}, "run_times": {"this_property": ["r²SCAN single point with independent-particle optics (10 atoms, 384 k-points, 192-point k-mesh for the optics, 151 bands, k·p interpolation between the k-points): 2.2 min on 4 vCPUs (Intel Xeon)."]}}